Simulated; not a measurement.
{"what": "the N 1s, Si 2p and O 1s XPS lines at a defect", "defect": "interstitial H", "place": "4.3 Å into the amorphous Si₄O₅N₂ from interface 1, Si(001) under Si₄O₅N₂", "stack": "Si₄O₅N₂ on Si(001)", "series": ["XPS lines: interstitial H in a stack of Si₄O₅N₂ on Si(001), by its depth at interface 2, Si(001) under Si₄O₅N₂"], "model": "The clean cell has 236 atoms and is 11.5 × 11.5 Å in the plane. It repeats 18 Å of Si and 11 Å of amorphous Si₄O₅N₂, with no vacuum. In the plane the Si has r²SCAN's lattice constant (a = 5.444 Å). The film is one small, fully bonded network of about 2.4 g/cm³, which stands in for the glass. The channel's atoms with one, two and three bonds to O or N number 4, 4 and 1 at interface 1, and 4, 5 and 3 at interface 2. The cell is one of 48 networks that were annealed by switching bonds under a model of springs, with six H atoms on chosen sorts of site. The learned potential PET-MAD relaxed the lowest, and r²SCAN chose among eight for a low energy, a clean gap, a small field in the channel and a usual density. The cell was aged until 47 anneals and pushes with PET-MAD proposed nothing that r²SCAN put 0.01 eV lower. r²SCAN then relaxed its atoms and its period. A real interface has many local structures, and this is only one.", "method": "XPS binding energies by ΔSCF in VASP 6.6.1, with plane waves to 420 eV and PAW potentials, in the screened hybrid HSE06, the meta-GGA r²SCAN and the GGA PBEsol, each self-consistent. A binding energy is the total energy with one core electron taken from one atom, less the ground state's, with the atoms held. The valence electrons relax about the hole. The hole is spherical and has no spin, and the other core electrons are frozen, so there are no multiplets, spin–orbit splittings, satellites or widths. The structures were relaxed beforehand in our DFT code's HSE06. The runs have the one k-point (¼, ¼, ¼). The electron leaves the cell, and the hole's periodic images are removed by this study's own solution of Komsa and Pasquarello's model, with the layers' calculated optical permittivities. That leaves a lone hole at its nearest interface, with the thick layer on each side going on for ever, and with any layer of under 8.5 Å between them as it is. No layer has free carriers. The defect has the lowest form that a search found near its site, from starts that were built by rule or proposed by learned potentials. It's named as it was built, and its bonds show what it became. Only a few of the added and near atoms have a hole. Most near ones were picked for a bond to an added atom or for the largest change of their potential in our DFT code, so they aren't typical. Each charge has the spin that a search for lower electronic states found in our DFT code, and keeps it with the hole. Of the charges that stayed at the defect, those given are up to three that HSE06 has lowest as the Fermi level crosses the gap of Si, with the one at its top, and the neutral one of a bare O vacancy. None under −4 was tried, and those over +4 only for some impurities and added protons. The defect's own images are removed by that model too, with static permittivities, and its cell is lined up with the clean stack at the far atoms. The PAW files are H, N, O and Si_GW. VASP's warning from BRMIX comes once, as a charged cell's run starts from neutral atoms' densities, and is harmless there. Where mixing didn't settle, a run went on by direct minimisation, and any error from FEXCP is that first try's.", "known_errors": "Against measurements, this study's HSE06 values (r²SCAN's at metals) were off on average by 0.32 eV (28.4%) in 55 shifts of atoms at interfaces or defects (with the right sign in 50 of the 51 of 0.3 eV or more), 0.33 eV (12.1%) in 16 shifts between layers (with the right sign in 16 of the 16 of 0.3 eV or more) and 0.42 eV (42% of a typical shift of 1 eV) in 38 lines counted from another element's or from a metal's Fermi level. Our marks are 25% with nine right signs in ten for each of the first two groups, and 0.5 eV for the third. By those, the first misses. Without GeO₂'s values, whose miss led us to change Ge's PAW file, the first group was 0.29 eV (26.6%) off, and the first misses. 49 more measured values have no calculated one. A measured peak's assignment to a bonding is itself often inferred, and some were measured on another shell, as Ga's and Ge's 3d. Of the shifts in the first two groups, Si's 36 were 0.20 eV (10.8%) off; O's 12 were 0.50 eV (32.1%) off. As a test of the frozen core, HSE06's shifts between gas molecules were set against all-electron ΔSCF in PySCF: N 1s was, on average over 5 shifts, 0.07 eV (2%) off; Si 2p was, on average over 5 shifts, 0.26 eV (12%) too large; O 1s was, on average over 15 shifts, 0.02 eV (1%) off. In r²SCAN, a cell of twice the area moved six shifts in three clean stacks by up to 0.04 eV (4% of a shift of 1 eV), and a 4 × 4 mesh of k-points by up to 0.01. A shift between two layers includes this model's interface dipole. Its error can only be judged from the band offsets, which have the functional's own error too. Over this study's defects the size checks average 0.02, 0.03 and 0.07 eV at charges 0, ±1 and ±2 (about 9, 3 and 6% of the initial-state changes), though far-reaching forms have none. At ±3 and ±4, where few have one, the correction for the defect's images averages 0.4 eV (25%). No higher charge has one, so those are the least sure. ", "conventions": "A shift is positive where the binding energy is higher, and counts from a layer's mean line in the clean stack: N 1s and O 1s from that of the amorphous Si₄O₅N₂ and Si 2p from that of the Si. A mean line is that of the layer's regular inner atoms, with their mean initial state and the mean screening of up to three of them. A shift's initial-state part is that of the core's Kohn–Sham level in the ground state, and its final-state part is the rest, which comes from how the hole is screened. Each binding energy is calculated as a difference from the same line in a gas, and put on an absolute scale by the measured N 1s at 405.56 eV in NH₃ (as given in Huang, J. Chem. Theory Comput., 20, 7990, 2024), Si 2p at 107.3 eV in SiH₄ (as given in Ozaki, arXiv:1607.05544, 2016) and O 1s at 539.9 eV in H₂O (as given in Huang, J. Chem. Theory Comput., 20, 7990, 2024). A shift uses no measured value. The valence edge of Si is its bulk's, at the layer's middle in the clean stack, in each functional's own bands, and a crystal's includes spin–orbit coupling. Its distance from this cell's last filled level is our DFT code's, with r²SCAN's for PBEsol. A measurement from the Fermi level is higher by that level's height over the edge. An IAO charge is an atom's charge in our DFT code's intrinsic atomic orbitals, in HSE06, without the hole. Atoms keep their numbers in the clean stack. A depth counts from the plane that divides two layers, which an interface's own atoms can lie on either side of. Both interfaces are Si(001) under Si₄O₅N₂. Added atoms follow the last. A change is an atom's binding energy with the defect, less its own in the clean stack. Places in Å count from the defect's centre, with z across the layers. A size check is what a cell of twice the area, relaxed again, would add to a line's initial-state part, going by the potential at that atom in our DFT code's HSE06. The values don't include it.", "mean_lines_of_the_clean_stack": [{"line": "Si 2p", "layer": "Si", "inner_atoms": 81, "of_which_a_hole_counts_in_the_mean": 1, "shift_eV": "the zero", "Si 2p binding energy from the valence edge of Si, eV": {"HSE06": 99.16, "r²SCAN": 99.3, "PBEsol": 99.62}, "standard_deviation_of_their_initial_state_shifts_in_PBEsol_eV": 0.12, "slope_of_the_layer's_initial_state_shifts_along_z_in_PBEsol_eV_per_nm": 0.03, "part of the line that is screening by the other layers, in the continuum model, eV": 0.02}, {"line": "Si 2p", "layer": "amorphous Si₄O₅N₂", "inner_atoms": 14, "of_which_a_hole_counts_in_the_mean": 3, "shift_eV": {"HSE06": 3.64, "r²SCAN": 3.76, "PBEsol": 3.39}, "Si 2p binding energy from the valence edge of Si, eV": {"HSE06": 102.8, "r²SCAN": 103.06, "PBEsol": 103.01}, "standard_deviation_of_their_initial_state_shifts_in_PBEsol_eV": 0.24, "slope_of_the_layer's_initial_state_shifts_along_z_in_PBEsol_eV_per_nm": -0.26, "part of the line that is screening by the other layers, in the continuum model, eV": -0.2}, {"line": "O 1s", "layer": "amorphous Si₄O₅N₂", "inner_atoms": 17, "of_which_a_hole_counts_in_the_mean": 3, "shift_eV": "the zero", "O 1s binding energy from the valence edge of Si, eV": {"HSE06": 532.01, "r²SCAN": 532.35, "PBEsol": 532.5}, "standard_deviation_of_their_initial_state_shifts_in_PBEsol_eV": 0.14, "slope_of_the_layer's_initial_state_shifts_along_z_in_PBEsol_eV_per_nm": -0.26, "part of the line that is screening by the other layers, in the continuum model, eV": -0.19}, {"line": "N 1s", "layer": "amorphous Si₄O₅N₂", "inner_atoms": 5, "of_which_a_hole_counts_in_the_mean": 3, "shift_eV": "the zero", "N 1s binding energy from the valence edge of Si, eV": {"HSE06": 397.67, "r²SCAN": 397.91, "PBEsol": 398.19}, "standard_deviation_of_their_initial_state_shifts_in_PBEsol_eV": 0.24, "slope_of_the_layer's_initial_state_shifts_along_z_in_PBEsol_eV_per_nm": -0.26, "part of the line that is screening by the other layers, in the continuum model, eV": -0.27}], "the_same_atoms_in_the_clean_stack": [{"atom": "N138", "place": "3.7 Å into the amorphous Si₄O₅N₂ from interface 2", "bonds_angstrom": {"Si166": 1.698, "Si164": 1.702, "Si155": 1.71}, "bond_angles_degrees": [114, 120, 124], "iao_charge": -1.18, "N 1s shift, eV": {"HSE06": 0.03, "r²SCAN": 0.03, "PBEsol": 0.05}, "parts_of_PBEsol's_shift_eV": {"initial_state": -0.15, "final_state": 0.2}}, {"atom": "Si176", "place": "2.8 Å into the amorphous Si₄O₅N₂ from interface 1", "bonds_angstrom": {"O231": 1.626, "O191": 1.667, "O206": 1.675, "N135": 1.746}, "iao_charge": 1.74, "Si 2p shift, eV": {"HSE06": 4.18, "r²SCAN": 4.28, "PBEsol": 3.86}, "parts_of_PBEsol's_shift_eV": {"initial_state": 2.07, "final_state": 1.79}}, {"atom": "O206", "place": "2.7 Å into the amorphous Si₄O₅N₂ from interface 1", "bonds_angstrom": {"Si169": 1.674, "Si176": 1.675}, "bond_angles_degrees": [146], "iao_charge": -0.9, "O 1s shift, eV": {"HSE06": 0.18, "r²SCAN": 0.17, "PBEsol": 0.14}, "parts_of_PBEsol's_shift_eV": {"initial_state": 0.47, "final_state": -0.33}}], "with_the_defect": [{"charge": "+1", "net_spin_moment_mu_B": 0, "Fermi levels at which our DFT code's HSE06 has it lowest of the charges that stayed at the defect, in eV over the valence edge of Si where that layer comes nearest, in a gap of 1.13 eV": [0.0, 0.65], "place": "4.9 Å into the amorphous Si₄O₅N₂ from interface 2", "new_bonds_angstrom": {"N138–H237": 1.03}, "atoms_with_a_hole": [{"atom": "N138", "which": "bonded to the added H", "place": "4.0 Å into the amorphous Si₄O₅N₂ from interface 2", "bonds_angstrom": {"H237": 1.028, "Si166": 1.785, "Si164": 1.835, "Si155": 1.838}, "iao_charge": -0.99, "N 1s shift, eV": {"HSE06": 3.3, "r²SCAN": 3.26, "PBEsol": 3.09}, "parts_of_PBEsol's_shift_eV": {"initial_state": 2.78, "final_state": 0.31}, "change_eV": {"HSE06": 3.27, "r²SCAN": 3.23, "PBEsol": 3.04}, "parts_of_PBEsol's_change_eV": {"initial_state": 2.93, "final_state": 0.11}, "size_check_eV": -0.02}, {"atom": "Si176", "which": "4.4 Å from the defect's centre", "place": "2.8 Å into the amorphous Si₄O₅N₂ from interface 1", "bonds_angstrom": {"O231": 1.62, "O191": 1.663, "O206": 1.678, "N135": 1.753}, "iao_charge": 1.74, "Si 2p shift, eV": {"HSE06": 4.61, "r²SCAN": 4.69, "PBEsol": 4.25}, "parts_of_PBEsol's_shift_eV": {"initial_state": 2.46, "final_state": 1.79}, "change_eV": {"HSE06": 0.43, "r²SCAN": 0.42, "PBEsol": 0.39}, "parts_of_PBEsol's_change_eV": {"initial_state": 0.39, "final_state": 0.0}, "size_check_eV": 0.01}, {"atom": "O206", "which": "3.7 Å from the defect's centre", "place": "2.7 Å into the amorphous Si₄O₅N₂ from interface 1", "bonds_angstrom": {"Si176": 1.678, "Si169": 1.681}, "bond_angles_degrees": [145], "iao_charge": -0.9, "O 1s shift, eV": {"HSE06": 0.65, "r²SCAN": 0.63, "PBEsol": 0.57}, "parts_of_PBEsol's_shift_eV": {"initial_state": 0.93, "final_state": -0.36}, "change_eV": {"HSE06": 0.47, "r²SCAN": 0.46, "PBEsol": 0.43}, "parts_of_PBEsol's_change_eV": {"initial_state": 0.45, "final_state": -0.02}, "size_check_eV": 0.0}], "near_atoms_angstrom": {"H237": [0.0, 0.0, 0.0], "N138": [0.04, 0.48, 0.91], "O204": [-1.7, -1.11, 0.14], "O212": [-0.32, 1.58, -1.3], "Si164": [-1.61, -0.14, 1.43], "Si155": [0.16, 2.15, 0.15], "Si166": [1.4, -0.44, 1.62], "O194": [2.38, -0.83, 0.4], "O208": [0.97, -1.8, 2.33], "Si173": [-1.49, -2.72, -0.21], "O209": [1.64, 2.67, 0.45], "O229": [-2.58, 1.1, 1.57], "Si171": [-0.98, 1.39, -2.82], "O214": [-1.47, -0.93, 2.8], "N143": [-0.02, -3.36, 0.4], "O195": [2.04, 0.57, 2.67], "O200": [-0.83, 3.23, 0.76], "O206": [0.48, -1.71, -3.23], "Si176": [-0.42, -3.12, -3.12]}, "PBEsol's initial-state changes of the near atoms' lines, with no hole, eV": {"N138 1s": 2.93, "O204 1s": 1.06, "O212 1s": 1.05, "Si164 2p": 1.4, "Si155 2p": 1.34, "Si166 2p": 1.2, "O194 1s": 0.94, "O208 1s": 0.87, "Si173 2p": 0.68, "O209 1s": 0.92, "O229 1s": 0.98, "Si171 2p": 0.57, "O214 1s": 1.01, "N143 1s": 0.67, "O195 1s": 1.06, "O200 1s": 0.97}}, {"charge": "−1", "net_spin_moment_mu_B": 0, "Fermi levels at which our DFT code's HSE06 has it lowest of the charges that stayed at the defect, in eV over the valence edge of Si where that layer comes nearest, in a gap of 1.13 eV": [0.65, 1.13], "place": "4.2 Å into the amorphous Si₄O₅N₂ from interface 1", "new_bonds_angstrom": {"Si176–H237": 1.5}, "atoms_with_a_hole": [{"atom": "N138", "which": "4.7 Å from the defect's centre", "place": "3.7 Å into the amorphous Si₄O₅N₂ from interface 2", "bonds_angstrom": {"Si166": 1.698, "Si164": 1.705, "Si155": 1.718}, "bond_angles_degrees": [114, 120, 124], "iao_charge": -1.18, "N 1s shift, eV": {"HSE06": -0.32, "r²SCAN": -0.32, "PBEsol": -0.27}, "parts_of_PBEsol's_shift_eV": {"initial_state": -0.45, "final_state": 0.18}, "change_eV": {"HSE06": -0.35, "r²SCAN": -0.35, "PBEsol": -0.32}, "parts_of_PBEsol's_change_eV": {"initial_state": -0.3, "final_state": -0.02}, "size_check_eV": 0.01}, {"atom": "Si176", "which": "bonded to the added H", "place": "3.1 Å into the amorphous Si₄O₅N₂ from interface 1", "bonds_angstrom": {"H237": 1.495, "O231": 1.728, "O191": 1.746, "O206": 1.765, "N135": 1.817}, "iao_charge": 1.48, "Si 2p shift, eV": {"HSE06": 2.28, "r²SCAN": 2.41, "PBEsol": 2.1}, "parts_of_PBEsol's_shift_eV": {"initial_state": 0.44, "final_state": 1.66}, "change_eV": {"HSE06": -1.9, "r²SCAN": -1.87, "PBEsol": -1.76}, "parts_of_PBEsol's_change_eV": {"initial_state": -1.63, "final_state": -0.13}, "size_check_eV": 0.04}, {"atom": "O206", "which": "2.2 Å from the defect's centre", "place": "2.5 Å into the amorphous Si₄O₅N₂ from interface 1", "bonds_angstrom": {"Si169": 1.593, "Si176": 1.765}, "bond_angles_degrees": [162], "iao_charge": -0.92, "O 1s shift, eV": {"HSE06": -1.79, "r²SCAN": -1.76, "PBEsol": -1.67}, "parts_of_PBEsol's_shift_eV": {"initial_state": -1.24, "final_state": -0.43}, "change_eV": {"HSE06": -1.97, "r²SCAN": -1.93, "PBEsol": -1.81}, "parts_of_PBEsol's_change_eV": {"initial_state": -1.72, "final_state": -0.09}, "size_check_eV": -0.06}], "near_atoms_angstrom": {"H237": [0.0, 0.0, 0.0], "Si176": [-0.97, -0.16, -1.13], "H144": [-0.11, -0.51, 1.51], "O206": [-0.29, 1.37, -1.69], "O191": [-0.35, -1.78, -1.31], "N143": [-0.82, -0.42, 2.24], "N135": [-2.45, 0.0, -0.09], "Si173": [-2.24, 0.27, 1.58], "O231": [-1.91, -0.39, -2.56], "O194": [1.59, 2.17, 2.2], "O204": [-2.45, 1.87, 1.92], "Si180": [0.35, -2.9, -2.21], "Si169": [0.22, 2.55, -2.63], "Si159": [-0.29, -0.33, 3.85], "Si179": [-4.12, -0.26, -0.43], "N132": [1.91, -3.41, -1.65], "O235": [-3.53, -0.37, 2.36], "N138": [-0.74, 3.57, 2.94]}, "PBEsol's initial-state changes of the near atoms' lines, with no hole, eV": {"Si176 2p": -1.63, "O206 1s": -1.72, "O191 1s": -1.71, "N143 1s": -0.87, "N135 1s": -1.26, "Si173 2p": -0.79, "O231 1s": -1.39, "O194 1s": -0.31, "O204 1s": -0.59, "Si180 2p": -1.12, "Si169 2p": -1.16, "Si159 2p": -0.54, "Si179 2p": -0.78, "N132 1s": -0.54, "O235 1s": -0.51}}], "agreement_of_the_functionals_on_the_changes": {"margin": 0.1, "all methods": {"on_each_atom's_sign": {"agree": 6, "disagree": 0}, "on_each_pair's_order": {"agree": 13, "disagree": 0, "too_close_to_tell": 2}}, "r²SCAN against HSE06": {"on_each_atom's_sign": {"agree": 6, "disagree": 0}, "on_each_pair's_order": {"agree": 13, "disagree": 0, "too_close_to_tell": 2}, "mean_difference": 0.00167, "mean_absolute_difference_as_percent_of_the_mean_size": 1.5, "mean_absolute_difference_in_changes_between_atoms_as_percent_of_their_mean_size": 1.6}, "PBEsol against HSE06": {"on_each_atom's_sign": {"agree": 6, "disagree": 0}, "on_each_pair's_order": {"agree": 13, "disagree": 0, "too_close_to_tell": 2}, "mean_difference": 0.00333, "mean_absolute_difference_as_percent_of_the_mean_size": 7.6, "mean_absolute_difference_in_changes_between_atoms_as_percent_of_their_mean_size": 7.5}}, "median minutes for one hole on 32 CPUs, with each functional starting from the last one's orbitals": {"PBEsol": 3.4, "r²SCAN": 3.9, "HSE06": 17.1}, "run_times": ["single points of the ground state in VASP, in PBEsol, then r²SCAN, then HSE06, 3 runs (236 to 237 atoms): 1,709 to 2,491 s each on 32 vCPUs (AMD EPYC).", "single points with a core hole in VASP, in PBEsol, then r²SCAN, then HSE06, 18 runs (236 to 237 atoms): 923 to 2,112 s each on 32 vCPUs (AMD EPYC, Intel Xeon)."]}